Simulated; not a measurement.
{"formula": "Zr3Ir2CuAl3", "space_group": "P-62m", "property": "plasma frequency and Fermi velocity", "method": {"name": "r²SCAN", "program": "The DFT code and BoltzTraP2 26.3.1", "known_error": "In our tests on 28 metals, its plasma frequencies missed the measured ones by 13% in the median and were mostly too high, most of all in the magnets Fe and FeSn, at 1.7 and 2.6 times the measured."}, "notes": ["BoltzTraP2 interpolated the bands from 120 irreducible k-points. The sums over the Fermi surface are at 300 K, without spin–orbit coupling. The plasma frequency is Drude's, unscreened. All electrons are taken to have one mean free path λ, which isn't calculated. Correlations that make electrons heavier are left out."], "caution": "Some of these results are doubtful; see the notes after them.", "structure": {"cell": {"a": 7.158, "c": 3.465}, "sites": [["Zr", "3f", 0.4053, 0, 0], ["Ir", "2d", "1/3", "2/3", 0.5], ["Cu", "1a", 0, 0, 0], ["Al", "3g", 0.7466, 0, 0.5]], "relaxed_in": "r²SCAN", "starting_structure": "a calculated one from the Open Quantum Materials Database"}, "values": {"plasma_frequency_eV": 3.54, "rms_fermi_velocity_1e5_m_per_s": 4.77, "resistivity_times_mean_free_path_1e-16_ohm_m2": 23.0, "lowest_plasma_frequency_eV": 1.46, "highest_plasma_frequency_eV": 5.78, "resistivity_times_mean_free_path_along_best_axis_1e-16_ohm_m2": 9.68, "resistivity_times_mean_free_path_along_worst_axis_1e-16_ohm_m2": 73.4}, "ground_state": {"method": "r²SCAN", "program": "dft", "energy_above_hull_meV_per_atom": 43, "magnetic_order": "none"}, "notes_on_the_results": {"notes": ["The plasma frequency is 1.46 eV in the ab plane and 5.78 along c, with a root mean square of 3.54. On their own k-mesh, these sums have 0.36 states per eV and atom at the Fermi level.", "The resistivity times λ is 73.4 × 10⁻¹⁶ Ω m² in the ab plane and 9.68 along c, with a harmonic mean of 23.0.", "Its free electrons move almost only along one direction. Such a metal often opens a gap by a Peierls distortion, which needs a larger cell or less symmetry than the relaxation allows."]}, "run_times": {"this_property": ["r²SCAN single point with band energies, 2 runs (9 atoms, 396 k-points): 17 s (bands at 56 k-points) and 27 s (bands at 120 k-points) on 4 vCPUs (AMD EPYC).", "r²SCAN single point with band energies (9 atoms, 396 k-points, bands at 320 k-points): 17 s on 16 vCPUs (AMD EPYC).", "BoltzTraP2, band interpolation and Boltzmann transport, 2 runs (9 atoms, 5 bands): 4 s (56 irreducible k-points) and 4 s (120 irreducible k-points) on 4 vCPUs (AMD EPYC).", "Together these used 8.0 vCPU-minutes."]}}